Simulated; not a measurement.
{"formula": "BaLaCrO4", "space_group": "I4mm", "property": "band gap", "method": {"name": "HSE06, without phonons or spin–orbit coupling", "program": "dft", "known_error": "In our tests on 44 magnetic insulators of 3d metals, HSE06 missed the measured gap, mostly an edge of absorption, by 0.7 eV on average, and was usually too wide."}, "notes": ["Whether the gap is direct is judged in the zone of the magnetic cell, which is twice as large as the crystal's primitive cell and folds its bands.", "Excitations within a partly filled d shell can absorb light far below this gap.", "The remaining notes are on the crystal's structure and ground state.", "r²SCAN+U can choose the wrong magnetic order, or give one to a crystal that really has none."], "structure": {"cell": {"a": 3.934, "c": 12.773}, "sites": [["Ba", "2a", 0, 0, 0], ["La", "2a", 0, 0, 0.2829], ["Cr", "2a", 0, 0, 0.645], ["O", "2a", 0, 0, 0.4738], ["O", "2a", 0, 0, 0.8008], ["O", "4b", 0, 0.5, 0.1547]], "relaxed_in": "r²SCAN+U (U = 1 eV on Cr)", "starting_structure": "a calculated one from the Alexandria database"}, "values": {"band_gap_eV": 3.82, "gap_type": "indirect", "least_direct_gap_eV": 3.86, "sizes_of_the_largest_moments_within_atomic_spheres_μB": {"Cr": 2.41}}, "ground_state": {"method": "r²SCAN+U", "program": "dft", "energy_above_hull_meV_per_atom": 6, "band_gap_eV": 2.58, "magnetic_order": "antiferromagnetic"}, "run_times": {"this_property": ["HSE06 single point with band energies (14 atoms, 36 k-points, bands at 3 k-points, spin-polarised): 33 s on 16 vCPUs (AMD EPYC)."]}}